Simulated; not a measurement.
{"formula": "AgIrO3", "space_group": "P-1", "property": "plasma frequency and Fermi velocity", "method": {"name": "r²SCAN", "program": "The DFT code and BoltzTraP2 26.3.1", "known_error": "In our tests on 28 metals, its plasma frequencies missed the measured ones by 13% in the median and were mostly too high, most of all in the magnets Fe and FeSn, at 1.7 and 2.6 times the measured."}, "notes": ["BoltzTraP2 interpolated the bands from 1126 irreducible k-points. The sums over the Fermi surface are at 300 K, without spin–orbit coupling. The plasma frequency is Drude's, unscreened. All electrons are taken to have one mean free path λ, which isn't calculated. Correlations that make electrons heavier are left out.", "These are the figures of the magnetic order that is given, and can change much with that order.", "The remaining notes are on the crystal's structure and ground state.", "Without a U, r²SCAN can turn an insulating oxide or halide with moments into a metal.", "The magnetic orders were compared without spin–orbit coupling, which is strong on Ir, and can change which is lowest.", "r²SCAN can give a metal moments that are too large, or that the real one lacks, and can choose the wrong order."], "caution": "Some of these results are doubtful; see the notes after them.", "values": {"plasma_frequency_eV": 0.75, "rms_fermi_velocity_1e5_m_per_s": 1.08, "resistivity_times_mean_free_path_1e-16_ohm_m2": 107, "lowest_plasma_frequency_eV": 0.4, "highest_plasma_frequency_eV": 1.08, "resistivity_times_mean_free_path_along_best_axis_1e-16_ohm_m2": 52.5, "resistivity_times_mean_free_path_along_worst_axis_1e-16_ohm_m2": 352}, "structure": {"cell": {"a": 5.251, "b": 5.307, "c": 6.027, "alpha": 100.2, "beta": 105.23, "gamma": 119.14}, "sites": [["Ag", "2i", 0.2271, 0.1896, 0.3983], ["Ir", "2i", 0.3321, 0.6701, 0.9979], ["O", "2i", 0.1004, 0.458, 0.1876], ["O", "2i", 0.2759, 0.288, 0.8011], ["O", "2i", 0.4846, 0.0902, 0.1971]], "relaxed_in": "r²SCAN", "starting_structure": "a calculated one from the Open Quantum Materials Database"}, "ground_state": {"method": "r²SCAN", "program": "dft", "energy_above_hull_meV_per_atom": 57, "magnetic_order": "antiferromagnetic"}, "notes_on_the_results": {"notes": ["The plasma frequency is 1.08 eV at 8° from a, 0.61 at 6° from the normal to the ac plane and 0.40 at 11° from c, with a root mean square of 0.75. On their own k-mesh, these sums have 0.24 states per eV and atom at the Fermi level.", "The resistivity times λ is 52.5 × 10⁻¹⁶ Ω m² at 6° from a, 162 at 5° from the normal to the ac plane and 352 at 12° from c, with a harmonic mean of 107.", "In this method it has few carriers, whose number rests on a slight overlap of the bands, so these figures are only rough.", "The remaining notes are on the crystal's structure and ground state.", "The crystal's relaxation began in space group R-3 with 10 atoms in the primitive cell, and didn't keep that symmetry.", "Spin–orbit coupling takes the ground state's density of states at the Fermi level from 0.25 to 0.38 per eV per atom.", "Spin–orbit coupling takes the ground state's largest spin moment from 0.57 to 0.32 μB."]}, "run_times": {"this_property": ["r²SCAN single point with band energies, 7 runs (20 atoms, 400 k-points, spin-polarised): from 60 s (bands at 376 k-points) to 1.8 min (bands at 430 k-points) on 16 vCPUs (AMD EPYC), summing to 10 min.", "BoltzTraP2, band interpolation and Boltzmann transport, 3 runs (20 atoms): from 4 s (12 bands, 158 irreducible k-points) to 9 s (16 bands, 1,126 irreducible k-points) on 4 vCPUs (AMD EPYC), summing to 19 s.", "Together these used 2.7 vCPU-hours."]}}